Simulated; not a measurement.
{"formula": "Ni2RhPt3", "space_group": "Cmmm", "property": "magnetic ground state among collinear orders", "method": {"name": "r²SCAN", "program": "dft", "known_error": "On metals of V to Ni other than oxides and halides in our tests, it told rightly whether a magnet has a net moment or is an antiferromagnet in 82 of 96, made strong magnets' net moments 14% too large on average, and gave moments to 13 of 22 that have no magnetic order. Its competing phases and elements may have used any of our builds. Put on one zero, their energies agreed within 0.13 meV per atom in nine of ten, but about one magnetic run in fifty ended in another state."}, "notes": ["The moments are spins alone, and a site's is that within a sphere whose radius is about 0.4 of its atom's shortest bond.", "A label such as Ni1 counts that element's sites, in the structure's order.", "The values with spin–orbit coupling rest on a further run, with no atom moved and the spins started along c. All the others leave it out.", "Moments that are too large can reverse the polarisation's sign, as they do in iron.", "In our tests r²SCAN made most magnetic metals' net moments too large, a few by over half. A weak moment can be several times too large, and even a large one may not be real.", "The magnetic orders were compared without spin–orbit coupling, which is strong on Rh, and can change which is lowest."], "caution": "Some of these results are doubtful; see the notes after them.", "structure": {"cell": {"a": 3.836, "b": 11.504, "c": 7.44}, "sites": [["Ni", "2a", 0, 0, 0], ["Ni", "2d", 0, 0, 0.5], ["Ni", "4i", 0, 0.3323, 0], ["Rh", "4j", 0, 0.3335, 0.5], ["Pt", "4l", 0, 0.5, 0.2408], ["Pt", "8n", 0, 0.1655, 0.2394]], "relaxed_in": "r²SCAN", "starting_structure": "a calculated one from the Alexandria database"}, "values": {"magnetic_order": "ferromagnetic", "kind_of_order_is_decided_in_this_method": true, "net_moment_μB_per_formula_unit": 4.06, "magnetisation_T": 0.58, "site_moments_μB": {"Ni1": 1.02, "Ni2": 1.03, "Ni3": 0.98, "Rh": 0.98, "Pt1": 0.43, "Pt2": 0.42}, "spin_polarisation_at_fermi_level_percent": -47, "with_spin_orbit": {"sizes_of_spin_moments_μB": {"Ni": 0.97, "Rh": 0.89, "Pt": 0.4}, "net_spin_moment_μB_per_formula_unit": 3.84}, "without_it_on_the_same_k_points": {"sizes_of_spin_moments_μB": {"Ni": 1.03, "Rh": 1.04, "Pt": 0.45}, "net_spin_moment_μB_per_formula_unit": 4.23}, "list_of_orders": [{"order": "parallel spins", "energy_meV_per_magnetic_atom": 0}, {"order": "spins opposed in none of the Ni1–Pt2 pairs at 2.61 Å, none of the Ni3–Pt2 pairs at 2.62 Å, none of the Ni3–Pt1 pairs at 2.63 Å, none of the Ni3–Ni3 pairs at 2.70 Å and half of the Ni1–Ni2 pairs at 3.72 Å (0.7 μB on Rh and 0.4 μB on only half of the Pt)", "energy_meV_per_magnetic_atom": 24}, {"order": "spins opposed in all of the Ni3–Pt1 pairs at 2.63 Å, all of the Ni3–Ni3 pairs at 2.70 Å and none of the Ni1–Ni2 pairs at 3.72 Å (0.6 μB on Rh and 0.2 μB on only 1/3 of the Pt)", "energy_meV_per_magnetic_atom": 29}, {"order": "spins opposed in all of the Ni1–Pt2 pairs at 2.61 Å, none of the Ni3–Pt2 pairs at 2.62 Å, none of the Ni3–Pt1 pairs at 2.63 Å, none of the Ni3–Ni3 pairs at 2.70 Å and all of the Ni1–Ni2 pairs at 3.72 Å (0.7 μB on Rh and 0.3 μB on Pt)", "energy_meV_per_magnetic_atom": 45}]}, "ground_state": {"method": "r²SCAN", "program": "dft", "energy_above_hull_meV_per_atom": 17}, "notes_on_the_results": {"notes": ["By their coarse meshes of k-points, the list's energies can be several meV off.", "The polarisation is averaged over about 0.1 eV, and is negative since it favours the minority spin.", "This is the lowest state found from 52 collinear starts. The list's distances and energies, per Ni or Rh atom, are from rougher runs with fewer k-points, on the structure relaxed from parallel spins. With the two compared states relaxed and with the full k-points, the best other state lies 22 meV per Ni or Rh atom higher. The list leaves out further states, from +38 up."]}}